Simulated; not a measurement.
{"formula": "IrIn6Sb2", "space_group": "P-62m", "property": "plasma frequency and Fermi velocity", "method": {"name": "r²SCAN+rVV10", "program": "The DFT code and BoltzTraP2 26.3.1", "known_error": "In our tests on 28 metals, its plasma frequencies missed the measured ones by 13% in the median and were mostly too high, most of all in the magnets Fe and FeSn, at 1.7 and 2.6 times the measured."}, "notes": ["BoltzTraP2 interpolated the bands from 1342 irreducible k-points. The sums over the Fermi surface are at 300 K, without spin–orbit coupling. The plasma frequency is Drude's, unscreened. All electrons are taken to have one mean free path λ, which isn't calculated. Correlations that make electrons heavier are left out."], "structure": {"cell": {"a": 7.724, "c": 4.257}, "sites": [["Ir", "1a", 0, 0, 0], ["In", "3f", 0.3661, 0, 0], ["In", "3g", 0.763, 0, 0.5], ["Sb", "2d", "1/3", "2/3", 0.5]], "relaxed_in": "r²SCAN+rVV10", "starting_structure": "a calculated one from the Alexandria database"}, "values": {"plasma_frequency_eV": 4.34, "rms_fermi_velocity_1e5_m_per_s": 7.3, "resistivity_times_mean_free_path_1e-16_ohm_m2": 19.9, "lowest_plasma_frequency_eV": 4.28, "highest_plasma_frequency_eV": 4.47, "resistivity_times_mean_free_path_along_best_axis_1e-16_ohm_m2": 18.8, "resistivity_times_mean_free_path_along_worst_axis_1e-16_ohm_m2": 20.5}, "ground_state": {"method": "r²SCAN+rVV10", "program": "dft", "energy_above_hull_meV_per_atom": 116, "magnetic_order": "none"}, "notes_on_the_results": {"notes": ["The plasma frequency is 4.28 eV in the ab plane and 4.47 along c, with a root mean square of 4.34. On their own k-mesh, these sums have 0.33 states per eV and atom at the Fermi level.", "The resistivity times λ is 20.5 × 10⁻¹⁶ Ω m² in the ab plane and 18.8 along c, with a harmonic mean of 19.9."]}, "run_times": {"this_property": ["r²SCAN+rVV10 single point with band energies (9 atoms, 225 k-points, bands at 42 k-points): 34 s on 4 vCPUs (Intel Xeon).", "r²SCAN+rVV10 single point with band energies, 8 runs (9 atoms, 225 k-points): from 9 s (bands at 108 k-points) to 49 s (bands at 1,342 k-points) on 16 vCPUs (AMD EPYC), summing to 2.9 min.", "BoltzTraP2, band interpolation and Boltzmann transport, 5 runs (9 atoms): from 7 s (5 bands, 42 irreducible k-points) to 20 s (6 bands, 1,342 irreducible k-points) on 4 vCPUs (AMD EPYC), summing to 49 s.", "Together these used 52 vCPU-minutes."]}}